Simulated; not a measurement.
{"formula": "HfZn2Ga5", "space_group": "C2/m", "property": "plasma frequency and Fermi velocity", "method": {"name": "r²SCAN", "program": "The DFT code and BoltzTraP2 26.3.1", "known_error": "In our tests on 28 metals, its plasma frequencies missed the measured ones by 13% in the median and were mostly too high, most of all in the magnets Fe and FeSn, at 1.7 and 2.6 times the measured."}, "notes": ["BoltzTraP2 interpolated the bands from 782 irreducible k-points. The sums over the Fermi surface are at 300 K, without spin–orbit coupling. The plasma frequency is Drude's, unscreened. All electrons are taken to have one mean free path λ, which isn't calculated. Correlations that make electrons heavier are left out."], "values": {"plasma_frequency_eV": 5.8, "rms_fermi_velocity_1e5_m_per_s": 8.32, "resistivity_times_mean_free_path_1e-16_ohm_m2": 13.7, "lowest_plasma_frequency_eV": 4.4, "highest_plasma_frequency_eV": 6.65, "resistivity_times_mean_free_path_along_best_axis_1e-16_ohm_m2": 10.6, "resistivity_times_mean_free_path_along_worst_axis_1e-16_ohm_m2": 21.0}, "structure": {"cell": {"a": 17.433, "b": 3.879, "c": 3.961, "beta": 93.05}, "sites": [["Hf", "2a", 0, 0, 0], ["Zn", "4i", 0.258, 0, 0.28], ["Ga", "2d", 0, 0.5, 0.5], ["Ga", "4i", 0.1267, 0, 0.5396], ["Ga", "4i", 0.3763, 0, 0.9588]], "relaxed_in": "r²SCAN", "starting_structure": "a calculated one from the Alexandria database"}, "ground_state": {"method": "r²SCAN", "program": "dft", "energy_above_hull_meV_per_atom": 72, "magnetic_order": "none"}, "notes_on_the_results": {"notes": ["The plasma frequency is 6.65 eV along b, 6.11 at 13° from the normal to the ab plane and 4.40 at 13° from a, with a root mean square of 5.80. On their own k-mesh, these sums have 0.31 states per eV and atom at the Fermi level.", "The resistivity times λ is 10.6 × 10⁻¹⁶ Ω m² along b, 12.8 at 6° from the normal to the ab plane and 21.0 at 6° from a, with a harmonic mean of 13.7.", "The remaining notes are on the crystal's structure and ground state.", "The crystal's relaxation began in space group P-1 with 8 atoms in the primitive cell, and ended within 0.03 Å of the higher symmetry of space group C2/m."]}, "run_times": {"this_property": ["r²SCAN single point with band energies, 3 runs (8 atoms, 360 k-points): from 15 s (bands at 292 k-points) to 22 s (bands at 782 k-points) on 16 vCPUs (AMD EPYC), summing to 52 s.", "BoltzTraP2, band interpolation and Boltzmann transport, 2 runs (8 atoms, 5 bands): 10 s (292 irreducible k-points) and 14 s (782 irreducible k-points) on 4 vCPUs (Intel Xeon).", "Together these used 15 vCPU-minutes."]}}